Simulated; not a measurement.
{"material": "amorphous SiO₂/largely crystalline HfO₂ with an oxide layer of 75% Zr and 25% Na", "family": "dipole layers between amorphous silica and largely crystalline hafnia", "design": {"dopant": "Zr", "codopant": "Na", "share": 25}, "added_cations_1e14_per_cm2": {"Na": 1.81, "Zr": 5.44}, "method": "Learned potentials made this structure. NEP89 quenched the two films, and PET-MAD relaxed them, and then, with every mass set to 25 u, melted the middle of the stack at 5000 K, held it at 3200 K for 4.5 ps, cooled it to 1400 K in 9 ps and then to 100 K, and relaxed it. r²SCAN at 500 eV (PAW, Γ point, dipole correction) then relaxed it for up to 12 steps, towards 0.12 eV/Å. Atoms tagged 0 stayed where the potentials put them, and those tagged 2 moved as one body. The undoped stacks' and crystalline oxides' values were calculated beforehand in the DFT code, with the same PAW files. A threshold shift is the vacuum step of a blank, which is the same stack with a layer of HfO₂, less this stack's.", "check_against_measurements": "This method missed its check: for six elements, differences between mean shifts were 0.32 V off, where 0.25 was allowed and predicting no change gives 0.44. That supports a large change's direction, and not its size. The other quantities are unchecked. No measured shift was compared for Na. No measured shift was compared for Zr.", "limits": "There is no silicon channel, gate metal or fixed charge, and the layer was put at the interface by hand. The potentials have no explicit long-range electrostatics. PET-MAD's energies favour large dipoles more than r²SCAN's do, so it probably exaggerates differences between layers. The slab's free faces can set its gap. The melt's height is fixed by an assumed volume for each oxide, which the added thickness mostly repeats.", "note": "This is one small glass. Its step scatters from glass to glass by 0.6 to 1.2 V, depending on the layer, so only the mean of many is a prediction. A state's shares are as the DFT code divides it among the atoms, and another division would give other shares.", "zero_of_the_shifts": "The blank only adds HfO₂ to HfO₂, which should shift nothing, yet its vacuum step lies 0.26 ± 0.05 V from that of the stack with no layer, for an unknown cause. So the zero of these shifts is unsure by about that much, and those from the blank were mostly more negative than the measured ones.", "threshold_shift_of_all_cells_V": {"mean": -0.462, "standard_error": 0.076, "cells": 128, "mean_from_the_stack_with_no_layer": -0.198}, "r2SCAN": {"vacuum_step_hafnia_less_silica_eV": -1.261, "slab_gap_eV": 4.454, "highest_filled_state_shares": {"O": 0.95, "Si": 0.0, "Hf": 0.03, "Zr": 0.01, "Na": 0.01}, "lowest_empty_state_shares": {"O": 0.37, "Si": 0.0, "Hf": 0.41, "Zr": 0.22, "Na": 0.0}, "threshold_shift_V": -0.029, "largest_force_left_eV_per_angstrom": 0.517, "dopants": {"Na": {"effective_coordination_number": 3.97, "oxygen_bond_angstrom": 2.38, "share_of_its_oxygens_on_Si": 0.33, "share_of_its_oxygens_on_Hf": 0.67}, "Zr": {"effective_coordination_number": 5.25, "oxygen_bond_angstrom": 2.077, "share_of_its_oxygens_on_Si": 0.28, "share_of_its_oxygens_on_Hf": 0.64}}, "Si_O_Si_bridges": 43, "oxygens_on_one_Si": 10, "O_O_bonds": 0}, "structure_from_the_learned_potentials": {"cell_angstrom": [10.5, 10.5, 29.0], "elements": "O Si O Si O O O Si Si Si Si O O O O O O O Si O O O O O O O O Si Si O O O Si Si Si Si O O O O O Si O Si Si O O Si O O O Si Si Si O O Si O O O O O O O O O O Si Si O O Si O O O Hf Hf O O O O Hf Hf O O Hf O O O Hf Hf O Hf O O O O O O Hf Hf Hf O Hf Hf O O O O O O O O O Hf Hf Hf O O O O Hf Hf O O O Hf O O Hf O Hf Hf O Hf O O O O Hf O O O O Zr O Zr O O O Zr O O Zr O O O Zr O O Zr Na O Na O", "tags": "000111001000100001110011001000101100001100001110000111111100111110111110122111221122221221111121112222111211111111122221222222111121212122122222111111111111111111111", "positions_angstrom": [[5.39, 8.342, 5.866], [2.246, 3.444, 5.95], [2.34, 6.485, 7.934], [3.57, 8.991, 10.901], [9.093, 5.196, 10.634], [8.348, 9.267, 18.303], [1.194, 2.421, 5.232], [0.856, 8.887, 6.448], [8.933, 4.059, 9.505], [4.861, 2.137, 6.564], [2.404, 6.354, 6.305], [0.125, 1.775, 7.557], [9.561, 9.56, 10.717], [1.341, 10.381, 6.011], [5.27, 7.155, 8.181], [6.27, 3.005, 6.576], [5.158, 4.375, 8.425], [1.733, 1.815, 9.637], [1.989, 1.266, 11.127], [5.18, 6.745, 13.579], [3.773, 2.955, 5.657], [7.704, 4.504, 8.46], [8.177, 8.156, 13.684], [3.51, 3.845, 10.195], [3.962, 6.274, 5.936], [1.108, 8.76, 8.046], [2.59, 8.113, 10.01], [6.443, 4.4, 7.429], [5.823, 9.786, 6.48], [7.312, 9.922, 5.891], [7.367, 0.376, 10.338], [1.628, 7.661, 5.71], [4.318, 5.425, 14.009], [7.165, 1.902, 10.861], [0.986, 2.712, 8.537], [5.941, 8.342, 9.037], [6.418, 5.698, 6.437], [5.719, 9.681, 8.108], [3.06, 0.043, 11.017], [0.857, 9.241, 12.966], [4.353, 1.982, 8.115], [0.433, 1.247, 6.054], [5.031, 0.62, 6.006], [8.786, 10.09, 6.443], [10.23, 10.092, 12.141], [5.072, 8.695, 10.368], [3.546, 8.396, 12.408], [1.553, 7.498, 8.947], [9.752, 8.802, 6.18], [9.444, 0.815, 5.592], [1.853, 4.984, 5.615], [2.698, 4.027, 11.579], [0.02, 5.831, 11.105], [4.603, 8.28, 13.612], [2.516, 2.486, 12.089], [3.428, 4.93, 12.723], [8.684, 9.452, 14.477], [5.763, 2.496, 10.276], [0.121, 3.906, 9.184], [8.699, 10.322, 8.059], [7.522, 8.374, 9.427], [5.09, 4.078, 14.503], [7.124, 2.084, 12.464], [0.424, 6.799, 9.854], [0.54, 0.932, 11.733], [2.088, 3.343, 7.549], [1.285, 4.801, 11.391], [8.347, 9.805, 9.61], [4.649, 3.115, 9.284], [8.432, 2.682, 10.172], [5.393, 1.457, 15.287], [5.295, 6.881, 6.58], [9.143, 0.016, 13.306], [7.737, 0.468, 23.764], [7.409, 9.218, 21.95], [2.089, 4.166, 18.306], [7.148, 7.65, 17.734], [8.878, 4.114, 19.375], [10.178, 0.472, 23.713], [4.881, 9.224, 21.754], [7.523, 3.481, 16.034], [7.304, 3.748, 18.008], [1.047, 3.968, 22.239], [2.486, 3.966, 23.766], [4.928, 7.472, 23.712], [8.883, 5.718, 23.339], [8.703, 2.048, 18.001], [7.737, 3.968, 23.768], [2.16, 2.218, 21.951], [10.014, 2.265, 19.584], [5.039, 5.488, 19.434], [0.583, 9.255, 17.989], [4.671, 2.171, 19.615], [6.851, 5.791, 18.431], [2.487, 0.467, 23.765], [1.016, 2.302, 18.204], [6.125, 2.048, 18.106], [5.95, 9.76, 17.848], [7.409, 2.219, 21.952], [3.632, 5.717, 23.34], [3.633, 9.216, 23.339], [6.297, 3.969, 22.24], [0.708, 5.634, 17.954], [10.129, 5.718, 19.686], [7.491, 0.544, 18.602], [2.159, 9.218, 21.951], [8.259, 7.126, 16.182], [3.482, 0.447, 19.888], [9.142, 7.121, 18.65], [0.844, 4.017, 20.105], [5.198, 4.278, 17.599], [6.068, 0.462, 20.129], [3.413, 6.076, 18.301], [3.551, 3.88, 19.69], [4.748, 9.397, 19.536], [1.046, 0.468, 22.24], [8.883, 2.218, 23.341], [10.178, 3.973, 23.709], [10.132, 2.225, 21.755], [5.652, 7.548, 19.828], [7.738, 7.468, 23.765], [1.047, 7.468, 22.237], [8.882, 9.218, 23.34], [2.487, 7.466, 23.763], [10.131, 9.227, 21.754], [10.131, 5.726, 21.754], [3.541, 7.327, 16.742], [0.818, 0.399, 20.0], [3.369, 9.038, 18.062], [1.525, 9.386, 14.896], [2.159, 5.716, 21.951], [9.985, 9.202, 19.615], [6.297, 7.468, 22.239], [10.027, 9.045, 15.37], [6.296, 0.467, 22.239], [3.617, 1.73, 17.828], [7.41, 5.717, 21.953], [10.178, 7.473, 23.71], [0.622, 7.504, 20.212], [3.632, 2.217, 23.341], [4.882, 2.223, 21.757], [4.927, 3.972, 23.712], [4.928, 0.469, 23.711], [4.881, 5.726, 21.756], [10.26, 7.296, 16.816], [6.115, 3.822, 20.086], [6.892, 3.146, 14.181], [7.735, 4.756, 13.548], [5.761, 9.362, 13.742], [10.312, 5.952, 15.297], [5.645, 10.011, 15.648], [3.67, 8.821, 14.923], [7.628, 10.126, 15.524], [4.424, 2.93, 16.416], [10.206, 6.458, 12.549], [1.795, 0.412, 16.045], [3.39, 5.975, 15.187], [2.042, 0.29, 18.25], [5.491, 7.732, 16.491], [2.584, 3.692, 16.42], [8.802, 6.332, 14.079], [0.659, 2.417, 15.921], [8.853, 0.538, 20.056], [1.509, 6.05, 13.885], [1.656, 7.768, 16.052]]}, "structure_after_r2SCAN": {"cell_angstrom": [10.5, 10.5, 29.0], "elements": "O Si O Si O O O Si Si Si Si O O O O O O O Si O O O O O O O O Si Si O O O Si Si Si Si O O O O O Si O Si Si O O Si O O O Si Si Si O O Si O O O O O O O O O O Si Si O O Si O O O Hf Hf O O O O Hf Hf O O Hf O O O Hf Hf O Hf O O O O O O Hf Hf Hf O Hf Hf O O O O O O O O O Hf Hf Hf O O O O Hf Hf O O O Hf O O Hf O Hf Hf O Hf O O O O Hf O O O O Zr O Zr O O O Zr O O Zr O O O Zr O O Zr Na O Na O", "tags": "000111001000100001110011001000101100001100001110000111111100111110111110122111221122221221111121112222111211111111122221222222111121212122122222111111111111111111111", "positions_angstrom": [[5.39, 8.342, 5.866], [2.246, 3.444, 5.95], [2.34, 6.485, 7.934], [3.557, 8.945, 10.937], [9.089, 5.136, 10.63], [8.367, 8.347, 17.965], [1.194, 2.421, 5.232], [0.856, 8.887, 6.448], [8.938, 4.031, 9.47], [4.861, 2.137, 6.564], [2.404, 6.354, 6.305], [0.125, 1.775, 7.557], [9.48, 9.634, 10.673], [1.341, 10.381, 6.011], [5.27, 7.155, 8.181], [6.27, 3.005, 6.576], [5.158, 4.375, 8.425], [1.638, 1.748, 9.65], [1.952, 1.214, 11.14], [5.18, 6.591, 13.567], [3.773, 2.955, 5.657], [7.704, 4.504, 8.46], [7.895, 8.097, 13.36], [3.361, 3.742, 9.986], [3.962, 6.274, 5.936], [1.108, 8.76, 8.046], [2.581, 8.086, 10.021], [6.443, 4.4, 7.429], [5.823, 9.786, 6.48], [7.312, 9.922, 5.891], [7.214, 0.335, 10.153], [1.628, 7.661, 5.71], [4.352, 5.198, 13.75], [7.17, 1.849, 10.698], [0.986, 2.712, 8.537], [5.941, 8.342, 9.037], [6.418, 5.698, 6.437], [5.719, 9.681, 8.108], [3.039, 0.0, 11.043], [0.77, 9.012, 12.664], [4.353, 1.982, 8.115], [0.433, 1.247, 6.054], [5.031, 0.62, 6.006], [8.786, 10.09, 6.443], [10.168, 10.049, 12.106], [5.06, 8.672, 10.377], [3.499, 8.324, 12.441], [1.553, 7.498, 8.947], [9.752, 8.802, 6.18], [9.444, 0.815, 5.592], [1.853, 4.984, 5.615], [2.69, 3.972, 11.419], [0.024, 5.8, 11.07], [4.526, 8.08, 13.673], [2.538, 2.465, 12.041], [3.65, 4.88, 12.32], [8.519, 9.199, 14.347], [5.747, 2.548, 10.298], [0.121, 3.906, 9.184], [8.699, 10.322, 8.059], [7.523, 8.331, 9.393], [5.082, 3.818, 14.198], [7.347, 1.872, 12.28], [0.416, 6.754, 9.808], [0.53, 0.901, 11.829], [2.088, 3.343, 7.549], [1.262, 4.736, 11.396], [8.292, 9.789, 9.56], [4.645, 3.107, 9.254], [8.442, 2.6, 10.002], [5.531, 1.39, 14.661], [5.295, 6.881, 6.58], [9.157, -0.117, 13.367], [7.702, -0.329, 23.269], [7.373, 8.421, 21.456], [1.974, 3.49, 17.918], [6.958, 6.82, 17.404], [8.839, 3.224, 18.95], [10.142, -0.324, 23.218], [4.845, 8.428, 21.26], [7.832, 2.981, 15.651], [7.366, 2.93, 17.547], [1.011, 3.171, 21.745], [2.451, 3.17, 23.271], [4.892, 6.676, 23.218], [8.847, 4.922, 22.845], [8.88, 1.189, 17.463], [7.701, 3.171, 23.273], [2.124, 1.421, 21.457], [10.054, 1.447, 19.122], [4.971, 4.667, 18.938], [0.561, 8.555, 17.527], [4.754, 1.422, 18.96], [6.748, 4.854, 17.942], [2.452, -0.33, 23.271], [1.13, 1.499, 17.827], [6.299, 1.159, 17.525], [5.9, 8.885, 17.408], [7.374, 1.423, 21.458], [3.596, 4.921, 22.846], [3.597, 8.42, 22.844], [6.261, 3.173, 21.746], [0.587, 4.917, 17.484], [10.004, 4.928, 19.194], [7.609, -0.32, 18.043], [2.124, 8.421, 21.456], [7.944, 6.751, 15.699], [3.525, -0.169, 19.223], [8.884, 6.09, 18.111], [0.786, 3.26, 19.628], [5.034, 3.28, 17.196], [6.098, -0.326, 19.606], [3.21, 5.217, 18.019], [3.491, 2.956, 19.172], [4.717, 8.643, 19.116], [1.01, -0.328, 21.745], [8.847, 1.422, 22.846], [10.142, 3.177, 23.215], [10.096, 1.428, 21.261], [5.666, 6.75, 19.392], [7.702, 6.671, 23.27], [1.011, 6.672, 21.743], [8.847, 8.421, 22.845], [2.451, 6.67, 23.269], [10.095, 8.431, 21.259], [10.095, 4.93, 21.259], [3.258, 6.612, 16.535], [0.84, -0.39, 19.562], [3.218, 8.225, 17.837], [1.373, 8.708, 14.537], [2.124, 4.92, 21.456], [10.027, 8.482, 19.186], [6.261, 6.672, 21.745], [9.848, 8.459, 15.044], [6.26, -0.329, 21.744], [3.916, 0.66, 16.776], [7.374, 4.921, 21.459], [10.142, 6.676, 23.216], [0.509, 6.71, 19.696], [3.596, 1.42, 22.847], [4.846, 1.427, 21.262], [4.891, 3.176, 23.218], [4.892, -0.327, 23.217], [4.845, 4.93, 21.261], [10.008, 6.623, 16.383], [6.084, 2.996, 19.582], [6.928, 2.91, 13.905], [7.408, 4.672, 13.173], [5.573, 9.261, 13.823], [9.842, 5.338, 14.933], [5.498, 10.124, 15.629], [3.584, 8.322, 14.999], [7.585, 9.878, 15.532], [4.116, 2.498, 15.689], [10.196, 6.431, 12.495], [1.557, -0.244, 15.637], [3.231, 5.378, 14.868], [2.017, -0.449, 17.701], [5.174, 6.467, 16.544], [2.245, 3.0, 15.969], [8.497, 6.198, 13.676], [-0.06, 1.549, 15.743], [8.859, -0.228, 19.578], [1.243, 5.013, 13.968], [1.407, 6.994, 15.576]]}, "run_times": ["melt and quench of 2 cells with the learned potential PET-MAD, 64 runs (165 atoms): 2,110 to 6,546 s each on 4 vCPUs (AMD EPYC, Intel Xeon).", "r²SCAN relaxation, 128 runs (165 atoms): 109 to 1,124 s each on 16 vCPUs (AMD EPYC, Intel Xeon).", "HSE06 single point, 4 runs (165 atoms): 453 to 757 s each on 16 vCPUs (AMD EPYC)."]}